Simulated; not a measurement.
{"formula": "K3AlSe3", "space_group": "P2_1/c", "property": "orbital make-up of the electronic states", "method": {"name": "r²SCAN+rVV10, with Löwdin's projections of the states", "program": "our DFT code", "known_error": "In our tests on 61 crystals, our DFT code and VASP agreed within 0.05 eV on a centre and 1 point on a share nine times in ten, but another choice of orbitals often changes a share by 10 to 60% of itself, and typically moves a centre by 0.1 eV, or by 0.3 for an early metal's d and 0.7 for a metal's p."}, "notes": ["Our DFT code projects the states on free atoms' orbitals, made orthogonal by Löwdin's method, and our own script averages over energy, so counts and shares are approximate.", "A shell's centre is the mean energy of the middle 80% of its filled states, over all its element's atoms, and its marks are the means around their 10% and 90% points. Its count includes its share of the bonds, so a formally empty shell has one too.", "Energies are from the valence-band top, and states are counted down to −17 eV. A shell may have gaps between its marks, so its centre is a mean and needn't be a level. Weight in a distant band can pull a mark far out, and the centre too.", "The shares of the highest filled and the lowest empty state are means over any states that are degenerate with them. Those within 0.3 eV can differ, since a flatter band nearby can outweigh that state.", "These states are calculated without spin–orbit coupling, which would split Se 4p.", "The remaining notes are on the crystal's structure and ground state.", "The gap in r²SCAN+rVV10 is typically 20 to 30% too narrow, by our tests."], "caution": "Some of these results are doubtful; see the notes after them.", "values": {"filled_shells": {"K 3p": {"electrons_per_atom": 6.0, "centre_eV": -13.28, "lower_mark_eV": -13.5, "upper_mark_eV": -13.1}, "Al 3p": {"electrons_per_atom": 1.8, "centre_eV": null, "lower_mark_eV": null, "upper_mark_eV": -1.5}, "Se 4p": {"electrons_per_atom": 5.0, "centre_eV": -1.19, "lower_mark_eV": -3.3, "upper_mark_eV": -0.2}}, "shares_within_0.3_eV_of_the_valence_band_top_percent": {"Se 4p": 96, "the rest": 3}, "shares_within_0.3_eV_of_the_conduction_band_bottom_percent": {"Se 4p": 6, "Al 3p": 1, "the rest": 93}, "shares_of_the_highest_filled_state_percent": {"Se 4p": 98, "the rest": 2}, "shares_of_the_lowest_empty_state_percent": {"Se 4p": 3, "the rest": 97}}, "structure": {"cell": {"a": 7.998, "b": 12.788, "c": 10.427, "beta": 127.48}, "sites": [["K", "4e", 0.1192, 0.1265, 0.4771], ["K", "4e", 0.1528, 0.0868, 0.8909], ["K", "4e", 0.372, 0.6855, 0.5794], ["Al", "4e", 0.4351, 0.06, 0.3385], ["Se", "4e", 0.1432, 0.1749, 0.1862], ["Se", "4e", 0.3478, 0.6128, 0.8767], ["Se", "4e", 0.3727, 0.5515, 0.2646]], "relaxed_in": "r²SCAN+rVV10", "starting_structure": "a calculated one from the Materials Project"}, "ground_state": {"method": "r²SCAN+rVV10", "program": "our DFT code", "energy_above_hull_meV_per_atom": 0, "magnetic_order": "none"}, "notes_on_the_results": {"notes": ["Part of Al 3p lies far down, among the s bands, which pull its lower mark down to −12.1 eV, and can pull its centre too, which comes out at −5.18 eV, so neither is given as a value.", "The highest energy at which K 3p holds most of the states is −13.08 eV, and the next band begins 0.55 eV above that.", "The rest of the states lies in shells that aren't named, such as most elements' outer s, or in no orbital, as between the atoms. At the conduction-band bottom it is so large that the named shells are a poor description. Most metals' empty p shells aren't projected on, so their neighbours' counts and shares take in part of that weight."]}, "run_times": {"this_property": ["Our DFT code, r²SCAN+rVV10 single point with density of states (28 atoms, 36 k-points, 245-point k-mesh for the density of states): 2.0 min on 16 vCPUs (AMD EPYC)."]}}